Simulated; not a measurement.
{"formula": "CaMg5Ga2", "space_group": "Immm", "property": "orbital make-up of the electronic states", "method": {"name": "r²SCAN, with Löwdin's projections of the states", "program": "our DFT code", "known_error": "In our tests on 61 crystals, our DFT code and VASP agreed within 0.05 eV on a centre and 1 point on a share nine times in ten, but another choice of orbitals often changes a share by 10 to 60% of itself, and typically moves a centre by 0.1 eV, or by 0.3 for an early metal's d and 0.7 for a metal's p."}, "notes": ["Our DFT code projects the states on free atoms' orbitals, made orthogonal by Löwdin's method, and our own script averages over energy, so counts and shares are approximate.", "A shell's centre is the mean energy of the middle 80% of its filled states, over all its element's atoms, and its marks are the means around their 10% and 90% points. Its count includes its share of the bonds, so a formally empty shell has one too.", "Energies are from the Fermi level, and states are counted down to −17 eV. A shell may have gaps between its marks, so its centre is a mean and needn't be a level. Weight in a distant band can pull a mark far out, and the centre too.", "Densities of states are of both spins, and are converged to about 5%, except beside narrow peaks and in dips. Those at the Fermi level are averaged over about 0.1 eV, so beside a steep edge they take in its tail.", "The empty d shell of Ca is projected on for the shares, and not for the counts.", "The d shell of Ca is wide enough to take in part of the neighbours' states, so its weight at the Fermi level can be too high."], "caution": "Some of these results are doubtful; see the notes after them.", "structure": {"cell": {"a": 4.372, "b": 8.253, "c": 10.214}, "sites": [["Ca", "2a", 0, 0, 0], ["Mg", "2d", 0.5, 0, 0.5], ["Mg", "8l", 0, 0.1816, 0.3405], ["Ga", "4j", 0.5, 0, 0.2309]], "relaxed_in": "r²SCAN", "starting_structure": "a calculated one from the Alexandria database"}, "values": {"filled_shells": {"Ga 4s": {"electrons_per_atom": 1.7, "centre_eV": -6.33, "lower_mark_eV": -7.8, "upper_mark_eV": -2.6}, "Ga 4p": {"electrons_per_atom": 3.8, "centre_eV": -2.04, "lower_mark_eV": -4.2, "upper_mark_eV": -0.5}}, "states_at_the_fermi_level_per_eV_per_atom": 0.35, "mean_states_per_eV_per_atom_in_ranges_from_the_fermi_level": {"−1.5 to 0 eV": 0.44, "−0.3 to 0 eV": 0.35, "0 to 0.3 eV": 0.34, "0 to 1.5 eV": 0.34}, "shares_at_the_fermi_level_percent": {"Ga 4p": 43, "Ca 3d": 14, "Ga 4s": 2, "the rest": 40}, "states_at_the_fermi_level_per_eV_per_atom_of_its_element": {"Ca 3d": 0.4, "Ga 4s": 0.032, "Ga 4p": 0.6}}, "ground_state": {"method": "r²SCAN", "program": "our DFT code", "energy_above_hull_meV_per_atom": 13, "magnetic_order": "none"}, "notes_on_the_results": {"notes": ["Within 1.5 eV of the Fermi level the density of states, per eV and atom and averaged over about 0.1 eV, is highest (0.50) at −1.20 eV. Within 1.5 eV of the Fermi level it is lowest (0.30) at +0.75 eV.", "The rest of the states lies in shells that aren't named, such as most elements' outer s, or in no orbital, as between the atoms. At the Fermi level it is so large that the named shells are a poor description. Most metals' empty p shells aren't projected on, so their neighbours' counts and shares take in part of that weight."]}, "run_times": {"this_property": ["Our DFT code, r²SCAN single point with density of states, 2 runs (8 atoms, 9×9×9 k-mesh, 17×17×17 k-mesh for the density of states): 37 s each on 16 vCPUs (AMD EPYC).", "Of these, the runs added for the analysis of the shells (methods run: r²SCAN) used 9.9 vCPU-minutes.", "Of these, the runs added for the analysis of the Fermi level (methods run: r²SCAN) used 9.9 vCPU-minutes.", "A calculation may also rest on runs that weren't added for it."]}}